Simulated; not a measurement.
{"formula": "RbH2AsO4", "space_group": "Fdd2", "property": "relaxed structure and formation energy", "method": {"name": "r²SCAN", "program": "dft", "known_error": "On oxides and halides in our tests, it missed measured formation enthalpies by 0.07 eV per atom and volumes by 1% on average. Its competing phases and elements may have used any of our builds. Put on one zero, their energies agreed within 0.13 meV per atom in nine of ten, but about one magnetic run in fifty ended in another state."}, "notes": ["A learned potential took the relaxation's first steps, and DFT finished it. No distortion of lower symmetry was looked for, except any that an order of spins or orbitals brings, so the crystal may be unstable against one.", "The hull is built from a list of measured and predicted phases of these elements, in the same method. Most of those were relaxed by a learned potential and then loosely by DFT, which in a few left the potential's cell as it was.", "The formation energy leaves out zero-point energy, which matters with so much hydrogen.", "A label such as O1 counts that element's sites, in the structure's order.", "The formation energy is relative to bcc Rb, H₂ molecules, black As (not its usual form) and O₂ molecules.", "Our list of phases has no other structure of this formula, so none was compared.", "The gap in r²SCAN is typically 20 to 30% too narrow, by our tests."], "structure": {"cell": {"a": 11.002, "b": 11.185, "c": 7.453}, "sites": [["Rb", "8a", 0, 0, 0], ["H", "16b", 0.0665, 0.2154, 0.631], ["As", "8a", 0, 0, 0.5191], ["O", "16b", 0.0329, 0.3781, 0.1368], ["O", "16b", 0.1302, 0.2826, 0.6259]], "relaxed_in": "r²SCAN", "before_relaxation": {"source": "a calculated one from the Open Quantum Materials Database", "space_group": "Fdd2", "cell": {"a": 10.767, "b": 10.837, "c": 7.197}, "sites": [["Rb", "8a", 0, 0, 0], ["H", "16b", 0.0543, 0.2114, 0.6252], ["As", "8a", 0, 0, 0.5077], ["O", "16b", 0.035, 0.3739, 0.1377], ["O", "16b", 0.1249, 0.2852, 0.6145]]}}, "values": {"formation_energy_eV_per_atom": -1.468, "energy_above_hull_meV_per_atom": 0, "cohesive_energy_eV_per_atom": 3.92, "band_gap_eV": 4.83, "gap_is_direct": true, "least_direct_gap_eV": 4.83, "density_g_per_cm3": 3.28, "volume_Å3_per_atom": 14.33, "magnetic_order": "none", "dimensions_of_bonding": 3, "is_polar": true, "nearest_neighbours_Å": {"H–O": 1.03, "As–O": 1.66, "Rb–O": 2.91}, "neighbours": {"Rb": "8 O at 2.91 to 3.12 Å", "H": "1 O at 1.03 Å, facing 1 O at 1.51 Å (O–H···O 177°)", "As": "4 O (2 at 1.66 and 2 at 1.74 Å) [AsO₄ tetrahedron, angles 104 to 116°]", "O1": "1 H at 1.51 Å (bonded to another atom), 1 As at 1.66 Å and 2 Rb at 2.91 and 3.05 Å", "O2": "1 H at 1.03 Å, 1 As at 1.74 Å and 2 Rb at 2.97 and 3.12 Å"}, "lowest_mixture_of_other_formulas": [{"formula": "Rb3H3As2O8", "space_group": "P1", "share_of_atoms": 0.5, "formation_energy_eV_per_atom": -1.584, "structure_is_by_analogy": true}, {"formula": "RbH5As2O8", "space_group": "Pbca", "share_of_atoms": 0.5, "formation_energy_eV_per_atom": -1.308, "structure_is_from": "the Materials Project"}], "energy_above_that_mixture_meV_per_atom": -22}, "measured": ["Measured on RbH2AsO4 (I-42d): density 3.28 g/cm³ (single crystal)."], "notes_on_the_results": {"notes": ["The relaxed crystal is itself among the listed phases, one from OQMD.", "No moments survive from a start with parallel spins.", "The band gap is direct, at Γ."]}, "run_times": {"relaxation_and_ground_state": ["The learned potential PET-MAD, first guess at the structure, which DFT may not use (16 atoms): 14 s on 4 vCPUs (AMD EPYC).", "r²SCAN single point, 2 runs (16 atoms): 21 s (36 k-points, spin-polarised) and 45 s (192 k-points) on 4 vCPUs (Intel Xeon).", "r²SCAN relaxation (16 atoms, 36 k-points, 7 steps): 25 s on 4 vCPUs (Intel Xeon).", "r²SCAN single point with band energies, 2 runs (16 atoms, 36 k-points): 20 s (bands at 4 k-points) and 32 s (bands at 57 k-points) on 4 vCPUs (Intel Xeon).", "Together these used 10 vCPU-minutes."]}}